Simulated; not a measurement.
{"formula": "Ti2Cu3", "space_group": "I4/mmm", "property": "surface energy and work function", "of": {"face": "(0 0 1)", "termination": "Cu, with Ti at 1.44 Å beneath it as cut"}, "method": {"name": "r²SCAN on a slab", "program": "dft", "known_error": "In our r²SCAN tests on four faces of Fe and Ni, work functions were 0.25 to 1.0 eV too low, and Fe's mean surface energy matched measurement; other magnets' are untested."}, "notes": ["The slab was started in the crystal's magnetic order, and no other was tried at the face.", "The surface stress is rough: in our test on one face of a metal, it went from 0.8 to 1.9 N/m with the mesh and the thickness.", "The moments are sizes, for each element's outermost atoms, however deep those lie. Each is within a sphere whose radius is about 0.4 of its atom's shortest bond, so a change in that bond at the face changes the value by that alone.", "The cut breaks 41.6 Cu–Cu (2.52 Å) and 20.8 Ti–Cu (2.68 Å) bonds per nm², for the two new faces together.", "The slab is bare and stoichiometric. A learned potential (PET-OMat) chose its cut and starting positions, from which r²SCAN relaxed it. A reconstruction may have been missed, and no other thickness was tried.", "The remaining notes are on the crystal's structure and ground state.", "A real form can lie above another if it is made at high pressure or temperature. DFT can also misrank two forms, as r²SCAN puts rutile above anatase, and hcp Co above bcc.", "r²SCAN can give a metal moments that are too large, or that the real one lacks, and can choose the wrong order."], "caution": "The crystal's structure or ground state is in some doubt; see the notes after the results.", "structure": {"cell": {"a": 3.099, "c": 14.207}, "sites": [["Ti", "4e", 0, 0, 0.3952], ["Cu", "2a", 0, 0, 0], ["Cu", "4e", 0, 0, 0.2062]], "relaxed_in": "r²SCAN", "starting_structure": "a calculated one from the Materials Project", "slab": {"atoms": 10, "thickness_A": 14.2, "surface_cell": {"a": 3.1, "b": 3.1, "gamma": 90.0}}}, "values": {"surface_energy_J_per_m2": 1.99, "work_function_eV": 4.25, "tensile_surface_stress_averaged_over_directions_N_per_m": 2.9, "outer_atoms_move_out_from_slab_middle_A": {"Cu": 0.05}, "moment_within_spheres_of_topmost_atoms_μB": {"Ti": 0.85}, "their_moment_within_spheres_in_the_crystal_μB": {"Ti": 0.48}}, "ground_state": {"method": "r²SCAN", "program": "dft", "energy_above_hull_meV_per_atom": 40, "magnetic_order": "antiferromagnetic", "kind_of_order_is_decided_in_this_method": false}, "notes_on_the_results": {"notes": ["The remaining notes are on the crystal's structure and ground state.", "Another structure of this formula, a measured one (COD 1525232) in space group P4/nmm, lies 38 meV per atom below the crystal.", "The magnetic order is undecided, since the lowest states are too close to rank with confidence."]}, "run_times": {"this_property": ["The learned potential PET-OMat, first guess at the structure, which DFT may not use (10 atoms): 8 s on 4 vCPUs (Intel Xeon).", "The learned potential PET-OMat, screening and relaxations of candidate slabs, 4 runs (at most 96 atoms): from 37 s (1 face) to 4.1 min (14 faces) on 16 vCPUs (AMD EPYC), summing to 7.6 min.", "r²SCAN relaxation in a fixed cell, 6 runs (spin-polarised, cell with vacuum): from 17 s (10 atoms, 144 k-points, 4 steps) to 5.8 min (40 atoms, 36 k-points, 6 steps) on 16 vCPUs (AMD EPYC), summing to 19 min.", "r²SCAN single point, 9 runs (spin-polarised): from 18 s (10 atoms, 324 k-points, cell with vacuum) to 4.2 min (40 atoms, 72 k-points, cell with vacuum) on 16 vCPUs (AMD EPYC), summing to 22 min.", "Together these used 13 vCPU-hours.", "These runs were for 6 cuts of its faces together."]}}